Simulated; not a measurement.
{"material": "amorphous Ge₀.₇Hf₀.₃O₂ on 4H-SiC", "family": "amorphous insulators on GaN and silicon carbide", "design": {"channel": "4H-SiC", "host": "Ge", "guest": "Hf", "share": 0.3, "nitrogen": 0}, "what": "one cell of amorphous Ge₀.₇Hf₀.₃O₂", "formula": "Hf11Ge26O74", "method": "Quenched from the melt with the learned potential PET-MAD, which also gave the vibrations, and relaxed with its cell in r²SCAN (our DFT code). The gap with vibrations is from one snapshot, so its difference from the gap at rest is noisy. A gap is at Γ. It passes over one filled level for every 20 anions, and up to as many empty ones that are spread over fewer than ten atoms. The optical permittivity is from r²SCAN in VASP.", "check_against_measurements": {"summary": "Barriers for holes were compared with 18 photoemission values from three groups, mostly of simple oxides on GaN. A change of insulator within one group's values was 0.63 eV off, against 1.03 eV for predicting no change, but among the metal oxides alone it was hardly better than predicting no change. Barriers for electrons failed the same check (1.6 eV off, no better than no change), and oxynitrides, the interface's own dipole and the other properties are unchecked.", "properties": {"barrier for holes": {"bar": "missed, with an error in a change of 0.63 eV, where 0.5 was allowed and predicting no change gives 1.03", "least_change_taken_as_resolved": "0.65 eV"}}, "failed": {"barrier for electrons": "an error in a change of 1.63 eV, against a bar of 0.50 and 1.60 for predicting no change"}}, "known_limit": "Against 12 measured cases on GaN and SiC, ten of this method's conduction edges were within about 0.8 eV, as often high as low. MgO's was about 3 eV too low, and that of an oxide of Al and Ti 1.5 eV too high. So a change in the barrier for electrons between insulators was no better than predicting none.", "caveats": ["By our own rule, a cell is partly crystallised if its cations' strongest Bragg peak is over half a perfect crystal's. Glassy ones have 0.15 to 0.4 of it, and some lie between.", "The hybrid's gaps of these glasses can miss those of real films by about 2 eV either way. Silica's is 9.9 eV against a measured 8.9 (Afanas'ev and Stesmans, 2000), and MgO's barriers on GaN are 2.3 eV for holes and 0.1 for electrons, against a measured 1.2 and 2.8 (Supardan and colleagues, 2019)."], "quench_ps": 14.4, "partly_crystallised": false, "density_g_cm3": 4.491, "optical_permittivity_zz": 2.728, "gap_ev": {"r2scan": 4.17, "hse06": 5.317, "dielectric_dependent_pbe0": 7.284, "dielectric_dependent_pbe0_with_vibrations": 6.89}, "cations": {"Ge": {"anions_around": 4.0, "median_bond_angstrom": 1.747}, "Hf": {"anions_around": 5.182, "median_bond_angstrom": 2.01}}, "largest_force_left_ev_angstrom": 0.029, "structure_from_learned_potential": {"lattice_angstrom": [[12.266, 0.0, 0.0], [0.0, 12.266, 0.0], [0.0, 0.0, 12.266]], "sites_fractional": [["Ge", 0.9107, 0.0956, 0.7688], ["O", 0.1662, 0.6339, 0.7427], ["Hf", 0.0147, 0.8713, 0.9221], ["O", 0.8868, 0.5706, 0.2805], ["O", 0.315, 0.8052, 0.5001], ["Ge", 0.6269, 0.8753, 0.0224], ["Ge", 0.7638, 0.5167, 0.842], ["O", 0.0975, 0.9242, 0.4483], ["O", 0.5672, 0.8029, 0.4408], ["O", 0.3536, 0.9483, 0.2666], ["O", 0.3212, 0.5646, 0.0255], ["Ge", 0.5879, 0.6512, 0.937], ["Hf", 0.8976, 0.385, 0.0271], ["O", 0.0027, 0.4633, 0.1197], ["O", 0.2675, 0.3456, 0.0741], ["O", 0.2253, 0.1299, 0.3728], ["O", 0.4415, 0.592, 0.5174], ["O", 0.955, 0.6394, 0.6242], ["O", 0.8586, 0.9547, 0.4369], ["Ge", 0.3367, 0.3513, 0.1995], ["O", 0.9818, 0.1231, 0.4052], ["O", 0.3204, 0.0053, 0.0692], ["Ge", 0.2563, 0.0136, 0.938], ["Ge", 0.6548, 0.4964, 0.1404], ["O", 0.9868, 0.7358, 0.8415], ["O", 0.0104, 0.2702, 0.0017], ["O", 0.778, 0.4949, 0.0791], ["O", 0.6985, 0.9805, 0.9641], ["O", 0.7559, 0.5448, 0.7021], ["O", 0.5546, 0.7897, 0.9341], ["Ge", 0.8138, 0.6304, 0.6053], ["Hf", 0.3967, 0.6208, 0.1557], ["O", 0.7618, 0.7628, 0.591], ["O", 0.6775, 0.0109, 0.5483], ["O", 0.4846, 0.7268, 0.261], ["Ge", 0.185, 0.494, 0.7496], ["Ge", 0.3839, 0.8928, 0.1399], ["O", 0.5292, 0.9111, 0.1278], ["Hf", 0.8347, 0.133, 0.4994], ["O", 0.9507, 0.9746, 0.8261], ["O", 0.6102, 0.1988, 0.9622], ["O", 0.3588, 0.0235, 0.8403], ["Hf", 0.0168, 0.3001, 0.6355], ["Ge", 0.7717, 0.6035, 0.3498], ["O", 0.5757, 0.2045, 0.587], ["O", 0.779, 0.5604, 0.4844], ["Ge", 0.0442, 0.7028, 0.7166], ["Ge", 0.9323, 0.9666, 0.1359], ["Ge", 0.3517, 0.0703, 0.7053], ["Hf", 0.1973, 0.8928, 0.5637], ["O", 0.9274, 0.8503, 0.0571], ["Ge", 0.0876, 0.1655, 0.0454], ["O", 0.194, 0.436, 0.8788], ["O", 0.7432, 0.1612, 0.3694], ["Hf", 0.6236, 0.8078, 0.2555], ["Ge", 0.5831, 0.0697, 0.6348], ["Ge", 0.6592, 0.2483, 0.0892], ["O", 0.014, 0.191, 0.7514], ["Ge", 0.7109, 0.0772, 0.2628], ["O", 0.7532, 0.7484, 0.3466], ["O", 0.5584, 0.5945, 0.0732], ["O", 0.2341, 0.3786, 0.3047], ["O", 0.1411, 0.1667, 0.1806], ["O", 0.6558, 0.427, 0.8804], ["O", 0.7019, 0.7972, 0.1144], ["O", 0.3161, 0.6248, 0.3122], ["O", 0.7977, 0.2689, 0.0857], ["O", 0.1912, 0.1393, 0.9496], ["O", 0.3853, 0.2211, 0.2221], ["O", 0.5033, 0.587, 0.8423], ["O", 0.1733, 0.9014, 0.9232], ["O", 0.6571, 0.5585, 0.2728], ["O", 0.3409, 0.7681, 0.0979], ["Hf", 0.4241, 0.7203, 0.4242], ["O", 0.8606, 0.0625, 0.6418], ["O", 0.0024, 0.3588, 0.325], ["Hf", 0.2863, 0.0972, 0.2343], ["O", 0.4156, 0.4661, 0.2099], ["O", 0.4228, 0.381, 0.912], ["O", 0.7255, 0.6416, 0.9048], ["O", 0.6597, 0.9537, 0.3187], ["O", 0.2295, 0.5094, 0.4906], ["O", 0.6083, 0.0623, 0.774], ["O", 0.6188, 0.1415, 0.1772], ["O", 0.3159, 0.4732, 0.6932], ["O", 0.1012, 0.5691, 0.3036], ["O", 0.8797, 0.2748, 0.5561], ["O", 0.4552, 0.0079, 0.6264], ["O", 0.0709, 0.4379, 0.6904], ["Ge", 0.9888, 0.9785, 0.3828], ["Ge", 0.3025, 0.4365, 0.9695], ["O", 0.1216, 0.2714, 0.5218], ["O", 0.013, 0.0401, 0.041], ["O", 0.0966, 0.8209, 0.6591], ["O", 0.2335, 0.0259, 0.6444], ["Ge", 0.6823, 0.102, 0.8878], ["O", 0.5915, 0.3677, 0.132], ["Ge", 0.2236, 0.5202, 0.3498], ["Ge", 0.9959, 0.4832, 0.2575], ["Hf", 0.7166, 0.8661, 0.4793], ["Ge", 0.3548, 0.4866, 0.5566], ["O", 0.8089, 0.1546, 0.8524], ["O", 0.4086, 0.3585, 0.5186], ["O", 0.0145, 0.9411, 0.2497], ["O", 0.8178, 0.0363, 0.1768], ["Ge", 0.5215, 0.4438, 0.8328], ["O", 0.3725, 0.2119, 0.7023], ["O", 0.882, 0.4521, 0.8782], ["Hf", 0.1051, 0.2403, 0.3696], ["Ge", 0.4677, 0.2889, 0.6283], ["O", 0.5273, 0.3955, 0.7005]]}, "structure_after_r2scan": {"lattice_angstrom": [[12.732, -0.227, 0.083], [-0.227, 11.877, 0.092], [0.083, 0.092, 12.317]], "sites_fractional": [["Ge", 0.8906, 0.125, 0.7628], ["O", 0.1226, 0.6172, 0.8123], ["Hf", 0.9808, 0.8876, 0.9163], ["O", 0.8964, 0.5491, 0.2904], ["O", 0.3173, 0.8151, 0.4723], ["Ge", 0.6105, 0.9012, 0.0103], ["Ge", 0.7653, 0.512, 0.8421], ["O", 0.073, 0.9027, 0.4639], ["O", 0.5794, 0.7832, 0.4325], ["O", 0.3733, 0.9399, 0.2501], ["O", 0.337, 0.5545, 0.0207], ["Ge", 0.5996, 0.6544, 0.9314], ["Hf", 0.9021, 0.3913, 0.0263], ["O", 0.0035, 0.4789, 0.1139], ["O", 0.2752, 0.3325, 0.0774], ["O", 0.215, 0.0935, 0.3698], ["O", 0.4352, 0.5986, 0.5078], ["O", 0.9533, 0.6256, 0.6325], ["O", 0.8535, 0.9629, 0.4534], ["Ge", 0.3417, 0.3423, 0.2012], ["O", 0.9896, 0.1155, 0.3986], ["O", 0.2799, 0.9868, 0.0741], ["Ge", 0.2273, 0.0084, 0.9412], ["Ge", 0.6713, 0.5075, 0.1388], ["O", 0.9633, 0.7627, 0.8165], ["O", 0.011, 0.2746, 0.0135], ["O", 0.7879, 0.5061, 0.0726], ["O", 0.6986, 0.9944, 0.9439], ["O", 0.7527, 0.5332, 0.7023], ["O", 0.5666, 0.7935, 0.9241], ["Ge", 0.8174, 0.624, 0.6099], ["Hf", 0.4118, 0.6152, 0.1479], ["O", 0.7671, 0.7575, 0.5958], ["O", 0.6506, 0.9846, 0.573], ["O", 0.4974, 0.7222, 0.2523], ["Ge", 0.1919, 0.5038, 0.7662], ["Ge", 0.3879, 0.8989, 0.115], ["O", 0.4977, 0.9675, 0.0535], ["Hf", 0.8532, 0.1522, 0.4895], ["O", 0.9245, 0.0019, 0.826], ["O", 0.6132, 0.2107, 0.9788], ["O", 0.3328, 0.0105, 0.8512], ["Hf", 0.0387, 0.312, 0.6167], ["Ge", 0.7951, 0.6056, 0.3571], ["O", 0.5399, 0.1937, 0.5722], ["O", 0.7866, 0.5521, 0.4881], ["Ge", 0.0401, 0.6918, 0.7254], ["Ge", 0.9235, 0.9608, 0.1452], ["Ge", 0.3402, 0.0546, 0.7151], ["Hf", 0.1976, 0.8786, 0.5493], ["O", 0.8988, 0.8534, 0.0552], ["Ge", 0.0856, 0.1679, 0.0546], ["O", 0.2177, 0.4128, 0.8736], ["O", 0.743, 0.1617, 0.3816], ["Hf", 0.6444, 0.7793, 0.2675], ["Ge", 0.5673, 0.068, 0.6437], ["Ge", 0.6696, 0.251, 0.1027], ["O", 0.0039, 0.2065, 0.7354], ["Ge", 0.7185, 0.0721, 0.2742], ["O", 0.781, 0.7528, 0.3576], ["O", 0.5739, 0.5959, 0.0708], ["O", 0.2423, 0.3731, 0.304], ["O", 0.1459, 0.1627, 0.1845], ["O", 0.6598, 0.4174, 0.882], ["O", 0.6692, 0.8362, 0.12], ["O", 0.3243, 0.6217, 0.2994], ["O", 0.8034, 0.2739, 0.092], ["O", 0.1781, 0.1424, 0.9516], ["O", 0.3802, 0.2077, 0.2303], ["O", 0.5158, 0.5806, 0.8448], ["O", 0.1351, 0.9032, 0.9153], ["O", 0.6835, 0.5911, 0.2626], ["O", 0.3656, 0.7622, 0.0825], ["Hf", 0.4268, 0.7259, 0.4086], ["O", 0.829, 0.0991, 0.6397], ["O", 0.0194, 0.3446, 0.3087], ["Hf", 0.2839, 0.0768, 0.2336], ["O", 0.427, 0.4563, 0.2054], ["O", 0.4351, 0.3663, 0.9211], ["O", 0.7318, 0.643, 0.8986], ["O", 0.6718, 0.9407, 0.3258], ["O", 0.2287, 0.5165, 0.4863], ["O", 0.5969, 0.1142, 0.7742], ["O", 0.6312, 0.1362, 0.1882], ["O", 0.3137, 0.5306, 0.698], ["O", 0.112, 0.5662, 0.2981], ["O", 0.9105, 0.2991, 0.5308], ["O", 0.4489, 0.9893, 0.6588], ["O", 0.1049, 0.4451, 0.6759], ["Ge", 0.9787, 0.9641, 0.3899], ["Ge", 0.3167, 0.4215, 0.969], ["O", 0.1375, 0.2619, 0.5099], ["O", 0.0094, 0.0374, 0.054], ["O", 0.1328, 0.7687, 0.6465], ["O", 0.2331, 0.0059, 0.6426], ["Ge", 0.6782, 0.1284, 0.8855], ["O", 0.6135, 0.3728, 0.157], ["Ge", 0.2294, 0.5189, 0.3457], ["Ge", 0.0085, 0.478, 0.2524], ["Hf", 0.7148, 0.8661, 0.4902], ["Ge", 0.3438, 0.5011, 0.5628], ["O", 0.8005, 0.1906, 0.8492], ["O", 0.3843, 0.3639, 0.539], ["O", 0.9931, 0.9144, 0.259], ["O", 0.8326, 0.0509, 0.1968], ["Ge", 0.5302, 0.4331, 0.8379], ["O", 0.3578, 0.2021, 0.7102], ["O", 0.8826, 0.4552, 0.8762], ["Hf", 0.1177, 0.2267, 0.359], ["Ge", 0.451, 0.2834, 0.6338], ["O", 0.5206, 0.3863, 0.706]]}, "run_times": ["r²SCAN and HSE06 on the channel's crystal in our DFT code (8 atoms): 8 s on 16 vCPUs (Intel Xeon).", "melt, quench and vibrations of the glass with PET-MAD, 6 runs (111 atoms): 2,242 to 2,909 s each on 4 vCPUs (AMD EPYC).", "r²SCAN relaxation of the glass in our DFT code, 6 runs (111 atoms): 162 to 898 s each on 16 vCPUs (AMD EPYC).", "levels of the glass in our DFT code, once with HSE06 and twice with dielectric-dependent PBE0, 6 runs (111 atoms): 508 to 974 s each on 16 vCPUs (AMD EPYC).", "melt and quench of the insulator on the channel with PET-MAD, 10 runs (282 atoms): 1,278 to 1,921 s each on 16 vCPUs (AMD EPYC).", "r²SCAN relaxation of the stack in our DFT code, 10 runs (378 atoms): 232 to 785 s each on 16 vCPUs (Intel Xeon)."]}